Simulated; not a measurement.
{"formula": "ScCuSi", "space_group": "P6_3mc", "property": "band gap", "method": {"name": "HSE06, without phonons or spin–orbit coupling", "program": "dft", "known_error": "In our tests HSE06 closed several narrow gaps, of up to 0.3 eV, and an optical one of 0.75 eV. A zero can also be false where the real crystal has a lower symmetry."}, "values": {"band_gap_eV": 0.0}, "structure": {"cell": {"a": 4.073, "c": 6.534}, "sites": [["Sc", "2a", 0, 0, 0], ["Cu", "2b", "1/3", "2/3", 0.195], ["Si", "2b", "1/3", "2/3", 0.7799]], "relaxed_in": "r²SCAN", "starting_structure": "a calculated one from the Alexandria database"}, "ground_state": {"method": "r²SCAN", "program": "dft", "energy_above_hull_meV_per_atom": 0, "band_gap_eV": 0.0, "magnetic_order": "none"}, "notes_on_the_results": {"notes": ["The valence and conduction bands overlap, by at least 0.68 eV."]}, "run_times": {"this_property": ["HSE06 single point with band energies (6 atoms, 196 k-points, bands at 2 k-points): 38 s on 16 vCPUs (Intel Xeon)."]}}